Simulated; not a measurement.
{"formula": "CaCuGe2O6", "space_group": "C2/c", "property": "band gap", "method": {"name": "HSE06, without phonons or spin–orbit coupling", "program": "dft", "known_error": "In our tests on nine magnetic oxides of copper, HSE06's gap was always wider than the measured one, by 1.4 eV on average."}, "notes": ["The least direct gap is taken within one spin.", "HSE06's band edges were sought on its k-mesh, at points where the ground state's bands lie at or near their edges, and where its own levels pointed to a narrower gap. So a place that symmetry doesn't fix is usually taken from those bands, and is only rough.", "Excitations within a partly filled d shell can absorb light far below this gap.", "Coordinates of k are in the reciprocal axes of the conventional cell.", "The remaining notes are on the crystal's structure and ground state.", "A crystal with this formula and space group has been made, but this one began from another, predicted structure, and needn't have the same arrangement of atoms.", "r²SCAN can choose the wrong magnetic order, or give one to a crystal that really has none."], "caution": "The crystal's structure or ground state is in some doubt; see the notes after the results.", "values": {"band_gap_eV": 3.45, "gap_type": "indirect", "valence_top_at": "zone-boundary point k = (1, 0, 0)", "conduction_bottom_at": "near k = (0.18, 0, 0.29)", "least_direct_gap_eV": 3.6, "least_direct_gap_at": "near k = (0.18, 0, 0.29)", "sizes_of_the_largest_moments_within_atomic_spheres_μB": {"Cu": 0.74}}, "structure": {"cell": {"a": 10.355, "b": 9.574, "c": 5.668, "beta": 110.47}, "sites": [["Ca", "4e", 0, 0.1044, 0.25], ["Cu", "4e", 0, 0.7563, 0.25], ["Ge", "8f", 0.1964, 0.415, 0.2018], ["O", "8f", 0.1157, 0.2574, 0.0872], ["O", "8f", 0.1242, 0.0914, 0.6728], ["O", "8f", 0.14, 0.4614, 0.454]], "relaxed_in": "r²SCAN", "starting_structure": "a calculated one from the Alexandria database"}, "ground_state": {"method": "r²SCAN", "program": "dft", "energy_above_hull_meV_per_atom": 71, "band_gap_eV": 1.11, "magnetic_order": "ferromagnetic", "kind_of_order_is_decided_in_this_method": false}, "notes_on_the_results": {"notes": ["Both edges belong to the minority spin.", "The remaining notes are on the crystal's structure and ground state.", "Another structure of this formula, a measured one (COD 2100248) in space group P2_1/c, lies 33 meV per atom below the crystal.", "The magnetic order is undecided, since the lowest states are too close to rank with confidence.", "The gap depends on the order: in r²SCAN and on the same k-points, another state, with opposed spins and no net moment, has a gap that is 0.13 eV wider."]}, "run_times": {"this_property": ["HSE06 single point with band energies (20 atoms, 36 k-points, bands at 6 k-points, spin-polarised): 41 s on 16 vCPUs (AMD EPYC)."]}}